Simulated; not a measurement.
{"film": "CoAl", "face": "CoAl(110)", "precursor": "CoCp2", "co_reactants": ["Al(CH3CH(CH2)CH3)3"], "abbreviations": {"CH3CH(CH2)CH3": "isobutyl, C4H9", "CpH": "cyclopentadiene, C5H6", "Cp": "cyclopentadienyl, C5H5"}, "about": "A calculated cycle of thermal atomic layer deposition (ALD), in growth on one face of the film itself, so it says nothing of nucleation on another material. Its values are calculated, and use a measurement only where they say so. The precursor and the process may never have been tried, and volatility wasn't calculated. * marks an adsorbed species, (g) a gas and (s) a solid. Formulas show which atoms are joined, and no multiple bonds.", "caveat": "In rev-vdW-DF2's tests of this slab with Cl, CO and an adatom, a finer k-mesh than the energies' moved an energy of adsorption by up to 0.02 eV (0.8%), a wider cell (where the site was the same) by 0.006 eV (0.3%), and more held layers by 0.04 eV (1.9%), where the percentages are of those energies' mean size. The clean slab has no moment in rev-vdW-DF2, but r²SCAN+rVV10 has a magnetic state that is 41 meV an atom lower, which isn't used.", "series": ["Thermal ALD on CoAl(110) with Al(CH3CH(CH2)CH3)3, in which the metal's precursor changes", "Thermal ALD on CoAl(110) from CoCp2, in which the co-reactant changes", "Thermal ALD from CoCp2 and Al(CH3CH(CH2)CH3)3, in which the film or its face changes"], "conditions": "CoCp2 at 10 Pa for 2 s, then Al(CH3CH(CH2)CH3)3 at 100 Pa for 10 s, each followed by 5 s in vacuum.", "method": {"slab": "The slab was cut from the crystal at rev-vdW-DF2's lattice (a = 2.839 Å), and is 6.2 Å thick, with its lowest 50% of atoms held and Al and Co outermost. It's the face that NiAl and RhAl have lowest in rev-vdW-DF2, and its surface energy is 5% above that of CoAl's own lowest, (210), at the middle of the film's range of chemical potentials.", "dft": "Plane-wave PAW DFT in our DFT code. Each adsorbed fragment and each step was calculated alone on a slab about 11 to 14 Å wide. Learned potentials proposed poses and paths, and rev-vdW-DF2 gave the structures and the adsorbates' harmonic vibrations. r²SCAN+rVV10, optB88-vdW and RPBE are single points on those. optB88-vdW is close kin to rev-vdW-DF2, so their agreement shows little. RPBE has no dispersion, and can leave a molecule unbound on those structures, which acts as a false barrier to its landing, so its kinetics means little for bulky precursors. r²SCAN+rVV10 would make this slab a magnet, so for states with a moment it ran without spin, and rev-vdW-DF2's change with spin was added. ", "network": "The steps were listed by rule: the loss of each ligand, the scissions of small fragments, chosen transfers of H and of ligands, and the ways to volatile products. A step outside that list may be faster. A metal complex or silane that any of our cycles doses is taken only in the pose in which it lands, even where a step makes it on the face. Some have a form that is lower by 0.2 to about 2 eV, so such a step can be far too slow. A larger ligand breaks down only by the one or two routes that a rough search with the learned potential PET-MAD found easiest, and takes H in one order. That choice matters: for one Ru precursor, adding other cycles' carbon fragments cut the growth 7 to 600 times, and the precursor's own deposition thousands of times. The co-reactant by itself runs on all this cycle's steps, which depend on the precursor's ligands, so its own deposit, and whether growth counts as self-limited, can differ greatly between cycles on one face.", "rates": "Harmonic transition-state theory, on the adsorbates' own modes less a saddle's lowest, with those under 50 cm⁻¹ raised to that, and ideal gases with their full entropy. There's no tunnelling, and equivalent paths count once. Diffusion and a molecule's landing in its adsorbed state are assumed to have no barrier. An atom joins or leaves a solid, with no barrier, as a bare adatom. On a flat face a lone one usually lies well above the solid, so the last ligand may leave more easily at a real step or island. A metal atom can also do so with one of the face's O, as at a kink, and in a further run with one halogen. Either can give etching, which may or may not be real. Where DFT's layers of a compound film's own elements, or of Al or Zn, gather into islands, atoms also pass straight between those and the solids, which can speed etching as well as growth, though a step's values are a lone adatom's. Other atoms first have to leave theirs.", "simulation": "Our own mean-field rate equations, with 15 sites a nm² and nothing fitted to measurements, ran from the clean face for up to 100 cycles. Residues can go on building up for thousands, so even a growth that isn't marked as still changing may later fall, or stop. By-products never return, one with a metal, Si or B but no C or H leaves no faster than its vapour pressure in that functional allows (where it isn't also a reactant, and the calculated solids and 100 Pa of O2 can make it up; RPBE's is often many powers of ten above the others', and can give false etching), and the face keeps its structure. In a cycle, residues stay on top and block the face, and a solid that their chemical potentials favour is only noted. The precursor was also run by itself, on the steps that all its cycles on this face share, and once more with its metal's carbides, nitrides, oxides and phosphides free to grow and one atomic layer of the film within reach. Any carbon of its own can also become graphite, with no barrier, in a third such run, and in no other. In those three its own O, and its N except on a nitride, are crowded as its other fragments are. No other solid has a surface of its own, so the model can miss the growth of an oxide that ends a real window. The cycles ended sooner only where they repeated exactly, or were very slow to integrate. Any others are marked as still changing if their deposit varied by over 5% plus 0.005 atoms a nm² in the last 30, unless they swing. A swing's mean can depend on the time steps. The metal and each calculated compound of the film's two elements can grow, with no barrier to nucleation or to mixing, though a bare metal atom reaches a compound only through its pure solid, and one atomic layer of the earlier film can react in each cycle, or in the whole of a reactant's run by itself. Many windows rest on that depth. Bare foreign adatoms that are under 1e-20 a site name no solid, unless the face also holds islands of them, or bare carbon chains.", "crowding": "A fragment's binding weakens as in DFT's layers of it, or of one with the same two or more atoms other than H, and steeply beyond the densest, which a small cell can make too sharp for a large ligand. Any other, and NH3, is raised by the layer's spreading pressure times its van der Waals footprint, and if it's volatile by at most its binding. Any attraction in DFT's layers is left out, unless single atoms gather into islands. A gas with a calculated vapour pressure counts as volatile above 1e-4 Pa, a sharp switch that can itself start or stop the growth. Only this cycle's own layers lend their curves, so another cycle on this face may crowd the same fragment differently. A molecule that may lie on top of the layer takes almost no room, so one that evaporates slowly can pile up past a layer. A metal complex's saddle is raised as its reactants are, and any other by the mean of its two sides. There are no hydrogen bonds between unlike species, so NH3 and H2O are hindered too much. In 5678 of our rev-vdW-DF2 calculations of a fragment or a saddle in a layer of another, made after this rule was chosen, the mean rise was 0.52 eV, and 0.80 eV by this rule, whose mean error was 0.50 eV (77% of the rises' mean size). 40% of those layers were of O, CO, Cl or F, and 75% on pure metals. A full layer can jam, since a step's products need their whole size in it, which can give a false lack of growth. Growth can be very sensitive to those sizes: making one residue 7% smaller cut one cycle's a hundredfold, and giving fragments that differ only in H their own sizes, in place of one, moved some onsets by over 200 K, in several functionals alike. The model also assumes that H crowds only H, that bare metal atoms crowd only each other, that a co-reactant's own O, N, halogen, Si, B, Al or Zn species crowd only each other (but for O beside a halide or oxide precursor), and that all the rest crowd each other. In DFT's layers those groups do crowd each other. The assumption stands in for a real layer's defects and for reactions on top of it, so the groups' amounts can add up to more than a real face holds. One further run has a single group. Where a layer was calculated in two cells, and its lone fragment binds more strongly in the wider one than in the narrower, that gain is left out, as is any smaller repulsion."}, "checks_against_measurements": ["This model missed our pass mark against published processes (70% of each outcome right, and temperatures within 50 K, better than guessing their median and 75% in order). So did an earlier version, whose cases guided its changes. It ran at its own doses, on flat faces, and is fitted to no case, but wasn't built blind to any. Growth counted, self-limited or not, at any temperature that the paper tried, unless one foreign solid stayed favoured. The figures are rev-vdW-DF2's. Its new cases are too few for a pass. Of 6 processes that grew the metal, it grew it in 3, but all of those are just old cases with one more dose. In 6 that grew an oxide or a nitride, it grew no metal, but nothing else either. For 7 precursors, its temperatures of decomposition were a mean 219 K from the published ones (42% of the absolute temperature; +162 K with its sign), or 120 K (23%; +40 K) if their carbon can become graphite, against 85 K for guessing their median. Many of the published ones are only upper bounds, and one is disputed. On the old cases, which are no test of the changes, it grew the metal in 19 of the 24 that did (RPBE in 4, and rev-vdW-DF2 in 2 if every adsorbate crowds every other), and wrongly in 3 of the 11 that didn't. It was off by 78 K (16%; +58 K) in 18 lowest reported temperatures of growth, against 47 K for guessing, and by 267 K (50%; +255 K) in 8 of decomposition, or 126 K (24%; +37 K) with graphite, against 86 K. Temperatures outside 50 to 650 °C count as those ends, and without graphite 9 of the 15 precursors didn't decompose below 650 °C. Most of the processes that grew the metal burn the ligands of Ru, Rh or Ir, and none confirms the model's growth from a chloride, or of a silicide or an aluminide.", "Against the tabulated enthalpies of 26 whole reactions of 12 precursors (halides, carbonyls and RuO₄), for each molecule of precursor, the mean absolute error was 1.57 eV (47% of the mean size) in rev-vdW-DF2, 1.59 (47%) in r²SCAN+rVV10, 1.94 (57%) in optB88-vdW and 1.76 (52%) in RPBE. Every one was too far uphill in every method, so the methods' spread doesn't show this error. VASP repeated three of them in all but RPBE, and was a further 0.05 to 0.36 eV uphill (2% to 13% of the error). In rev-vdW-DF2, 93 differences between them of over 0.3 eV (5.1 on average) were 15% off, and 95% had the right sign. So rev-vdW-DF2 missed our pass mark (0.5 eV and 15%). For 3 that burn two precursors' ligands, the mean absolute error was 5.53 eV (8.9% of the mean size) in rev-vdW-DF2, 4.46 (7.1%) in r²SCAN+rVV10, 5.67 (9.1%) in optB88-vdW and 4.88 (7.8%) in RPBE. So rev-vdW-DF2 missed our pass mark (the same).", "Against 15 barriers of small molecules on Ru, Rh, Ir and NiAl, derived from measurements (three are those of functionals that match molecular beams, one of them RPBE), the mean absolute error was 0.41 eV (46% of the mean size) in rev-vdW-DF2, 0.50 (55%) in r²SCAN+rVV10, 0.35 (39%) in optB88-vdW and 0.16 (18%) in RPBE. On average rev-vdW-DF2 put the 7 from the gas 0.56 eV (77%) too low, the 5 splittings on the surface 0.29 eV (31%) too low and the 3 recombinations 0.28 eV (22%) too high. In rev-vdW-DF2, 29 differences between them of over 0.2 eV (0.87 on average) were 58% off, and 86% had the right sign. So rev-vdW-DF2 missed our pass mark (0.2 eV and 25%, with differences under 50% off and 85% right in sign). RPBE met it. Trends between faces are barely tested. No measured case had a halogen, a precursor or a large ligand, or was on Mo or a silicide.", "Against 9 binding energies of H, O and small molecules on Ru, Rh and Ir, derived from measurements, the mean absolute error was 0.33 eV (29% of the mean size) in rev-vdW-DF2, 0.49 (43%) in r²SCAN+rVV10, 0.33 (29%) in optB88-vdW and 0.29 (25%) in RPBE. In rev-vdW-DF2, all of them were too strong. RPBE's error is mostly that of NH₃ and two alkanes, which it binds too weakly or not at all. In rev-vdW-DF2, 7 differences between them of over 0.2 eV (0.61 on average) were 25% off, and 100% had the right sign. So rev-vdW-DF2 missed our pass mark (0.2 eV and 25%, with differences under 50% off and 85% right in sign). Trends between faces are barely tested. No measured case had a halogen, a precursor or a large ligand, or was on Mo or a compound."], "this_network": {"fragments": 61, "steps": {"with a saddle": 76, "with no saddle on their lowest proposed path": 1, "with an estimated top": 2}, "layers": 11}, "how_steps_are_given": "Each functional's list is the reaction energy and the barrier (electronic, in eV), and log10 of the rate constant per second at 200, 300 and 400 °C. All are for the bare face, and count from reactants that lie apart, so crowding changes them. A rate is the constant times each reactant's coverage, and a landing's is for one site at its dose's pressure. The bonds and the prefactor are rev-vdW-DF2's, and the prefactor goes with the electronic barrier at 300 °C. The lists of fastest steps rank only scissions, chosen transfers and desorption, and not additions or most other reverse steps, which may be faster.", "cycle": {"simulation": "rev-vdW-DF2's at 400 °C", "outcome": "no growth of CoAl, with solid C favoured", "route": "A closed route for one unit of film, which doesn't run at any useful rate. It's pieced together from the commonest steps in any of that simulation's cycles, with a preference for taking up a co-reactant and for ordinary by-products.", "net": {"reaction": "3/2 Al(CH3CH(CH2)CH3)3(g) + CoCp2(g) → CoAl(s) + 1/2 AlCp(g) + 3/2 CpH(g) + 3/2 CH3CH(CH3)CH3(g) + 3 CH3C(CH2)CH3(g)", "electronic energy, and free energy at 200, 300 and 400 °C with each gas at 1 bar, in eV": {"rev-vdW-DF2": [-0.21, -3.28, -3.87, -4.46], "r²SCAN+rVV10": [0.33, -2.74, -3.34, -3.93], "optB88-vdW": [-0.03, -3.1, -3.69, -4.28], "RPBE": [-1.21, -4.28, -4.88, -5.46]}, "agreement": "The functionals agree on the sign at 300 °C, where they differ by up to 1.54 eV, or 39% of its mean size.", "by_other_methods": {"about": "Enthalpy at 298 K, partly from measurement. The gases and the solid's free atoms are in each method, in Gaussians, with rev-vdW-DF2's vibrations. The atoms condense by their elements' measured enthalpies of sublimation (CRC Handbook, 2000), and a compound forms from its elements in rev-vdW-DF2. It has no spin–orbit coupling, whose lowering of a heavy atom would put deposition further downhill. No rate or simulation uses it. Against the tabulated enthalpies of 12 reductions of gaseous halides and oxides by H₂, the mean absolute error was 0.46 eV (20% of the mean size) in ωB97M-V, 0.55 (23%) in ωB97M(2) and 0.35 (15%) in CCSD(T). So ωB97M-V missed our pass mark (0.5 eV and 15%). On the 26 reactions by which the slabs' methods were checked, the mean absolute error was 0.72 eV (21% of the mean size) in ωB97M-V, 0.85 (25%) in ωB97M(2) and 0.32 (9.4%) in CCSD(T). On the 3 that burn ligands, the mean absolute error was 1.68 eV (2.7% of the mean size) in ωB97M-V, 1.68 (2.7%) in ωB97M(2) and 0.32 (2.1%) in CCSD(T) (on the 1 that gave a value). No scored case had Rh or Ir. The double hybrid ωB97M(2) can break down on Ni and Co complexes: it gives 4.0 eV for Ni(CO)4 → Ni + 4 CO, over twice CCSD(T)'s 1.9. No scored case had Co.", "enthalpy_at_25_°C_eV": {"ωB97M-V": -0.49, "ωB97M(2)": 1.18}}}, "doses": [{"dose": "CoCp2", "sum": "1/2 CoAl(s) + CoCp2(g) + 3/2 H* → 3/2 Co(s) + 1/2 AlCp(g) + 3/2 CpH(g)", "steps": [{"step": "CoCp2(g) → CoCp2*", "rev-vdW-DF2": [-1.34, 0.0, 3.8, 3.7, 3.7], "r²SCAN+rVV10": [-1.46, 0.0, 3.8, 3.7, 3.7], "optB88-vdW": [-1.2, 0.0, 3.8, 3.7, 3.7], "RPBE": [0.12, 0.12, -3.1, -2.8, -2.6]}, {"step": "CoCp2* → Co(cyclo[CCHCHCHCH])(Cp)* + H*", "rev-vdW-DF2": [-1.8, 0.08, 12.8, 13.0, 13.0], "r²SCAN+rVV10": [-1.74, 0.14, 12.2, 12.4, 12.6], "optB88-vdW": [-1.78, 0.09, 12.7, 12.9, 13.0], "RPBE": [-1.45, 0.1, 12.6, 12.8, 12.9], "bonds_at_the_saddle": "C–H 1.48 Å", "log10_prefactor": 13.7}, {"step": "Co(cyclo[CCHCHCHCH])(Cp)* → Co(Cp)* + cyclo[CCHCHCHCH]*", "rev-vdW-DF2": [0.49, 0.9, 4.0, 5.6, 6.8], "r²SCAN+rVV10": [0.59, 0.95, 3.4, 5.2, 6.4], "optB88-vdW": [0.41, 0.83, 4.7, 6.3, 7.3], "RPBE": [0.37, 0.97, 3.2, 5.0, 6.2], "bonds_at_the_saddle": "Co–C 2.82 Å", "log10_prefactor": 13.5}, {"step": "Co(Cp)* → Co* + (Cp)*", "note": "Its top is the highest of several saddles.", "rev-vdW-DF2": [0.71, 1.34, -1.1, 1.3, 2.9], "r²SCAN+rVV10": [-2.6, 0.0, 1.8], "optB88-vdW": [0.83, 1.39, -1.6, 0.9, 2.6], "RPBE": [1.63, -4.1, -1.2, 0.8], "bonds_at_the_saddle": "Co–C 2.05 Å", "log10_prefactor": 13.1}, {"step": "cyclo[CCHCHCHCH]* + H* → (Cp)*", "rev-vdW-DF2": [-0.2, 0.58, 6.9, 8.0, 8.8], "r²SCAN+rVV10": [-0.3, 0.56, 7.0, 8.1, 8.9], "optB88-vdW": [-0.15, 0.6, 6.7, 7.8, 8.6], "RPBE": [-0.2, 0.46, 8.2, 9.0, 9.7], "bonds_at_the_saddle": "C–H 1.69 Å", "log10_prefactor": 13.1}, {"step": "(Cp)* + H* → CpH*", "times": "3/2", "rev-vdW-DF2": [0.09, 0.9, 3.3, 5.1, 6.3], "r²SCAN+rVV10": [0.09, 1.01, 2.1, 4.1, 5.4], "optB88-vdW": [0.06, 0.87, 3.6, 5.3, 6.5], "RPBE": [-0.01, 0.79, 4.5, 6.1, 7.1], "bonds_at_the_saddle": "C–H 1.46 Å", "log10_prefactor": 13.0}, {"step": "CpH* → CpH(g)", "times": "3/2", "rev-vdW-DF2": [2.0, 2.0, -2.5, 1.1, 3.6], "r²SCAN+rVV10": [2.39, 2.39, -6.6, -2.3, 0.7], "optB88-vdW": [1.82, 1.82, -0.5, 2.7, 5.0], "RPBE": [0.71, 0.71, 11.3, 12.5, 13.1], "log10_prefactor": 18.7}, {"step": "Co* → Co(s)", "note": "r²SCAN+rVV10's energy is left out, since the adatom's borrowed change with spin wouldn't cancel against the solid's own. That functional's simulation still uses it.", "reaction_energy_eV": {"rev-vdW-DF2": -0.96, "optB88-vdW": -0.91, "RPBE": -0.7}}, {"step": "CoAl(s) → Co(s) + Al*", "times": "1/2", "reaction_energy_eV": {"rev-vdW-DF2": 0.65, "r²SCAN+rVV10": 0.53, "optB88-vdW": 0.62, "RPBE": 0.77}}, {"step": "Al* + (Cp)* → Al(Cp)*", "times": "1/2", "rev-vdW-DF2": [-0.36, 0.61, 7.0, 8.1, 8.9], "r²SCAN+rVV10": [-0.35, 0.75, 5.6, 7.0, 7.9], "optB88-vdW": [-0.53, 0.49, 8.3, 9.2, 9.8], "RPBE": [-1.15, 0.39, 9.3, 10.1, 10.6], "bonds_at_the_saddle": "Al–C 2.56 Å", "log10_prefactor": 13.5}, {"step": "Al(Cp)* → AlCp(g)", "times": "1/2", "rev-vdW-DF2": [3.0, 3.0, -14.8, -9.4, -5.7], "r²SCAN+rVV10": [3.49, 3.49, -20.1, -13.8, -9.4], "optB88-vdW": [2.94, 2.94, -14.2, -8.9, -5.3], "RPBE": [2.31, 2.31, -7.5, -3.4, -0.5], "log10_prefactor": 17.0}]}, {"dose": "Al(CH3CH(CH2)CH3)3", "sum": "3/2 Co(s) + 3/2 Al(CH3CH(CH2)CH3)3(g) → 3/2 CoAl(s) + 3/2 CH3CH(CH3)CH3(g) + 3 CH3C(CH2)CH3(g) + 3/2 H*", "steps": [{"step": "Al(CH3CH(CH2)CH3)3(g) → Al(CH3CH(CH2)CH3)3*", "times": "3/2", "rev-vdW-DF2": [-1.84, 0.0, 4.8, 4.7, 4.7], "r²SCAN+rVV10": [-2.13, 0.0, 4.8, 4.7, 4.7], "optB88-vdW": [-1.87, 0.0, 4.8, 4.7, 4.7], "RPBE": [0.48, 0.48, -6.2, -5.3, -4.7]}, {"step": "Al(CH3CH(CH2)CH3)3* → Al(CH3CH(CH2)CH3)2* + CH3CH(CH2)CH3*", "times": "3/2", "note": "Its lowest proposed path had no saddle. Any further barrier is the height of a pose on that path over the lowest one.", "rev-vdW-DF2": [-0.83, 0.0, 13.0, 13.1, 13.1], "r²SCAN+rVV10": [-0.94, 0.0, 13.0, 13.1, 13.1], "optB88-vdW": [-0.76, 0.0, 13.0, 13.1, 13.1], "RPBE": [-0.82, 0.0, 12.9, 12.9, 12.8], "log10_prefactor": 13.1}, {"step": "Al(CH3CH(CH2)CH3)2* → Al(CH3CH(CH2)CH3)* + CH3CH(CH2)CH3*", "times": "3/2", "rev-vdW-DF2": [-0.32, 0.22, 10.0, 10.6, 10.9], "r²SCAN+rVV10": [-0.43, 0.24, 9.8, 10.4, 10.8], "optB88-vdW": [-0.13, 0.32, 9.0, 9.7, 10.2], "RPBE": [-0.63, 0.02, 12.2, 12.4, 12.4], "bonds_at_the_saddle": "Al–C 2.47 Å", "log10_prefactor": 12.5}, {"step": "CH3CH(CH2)CH3* → CH3C(CH2)CH3* + H*", "times": "3", "rev-vdW-DF2": [-0.64, 0.17, 11.3, 11.4, 11.5], "r²SCAN+rVV10": [-0.73, 0.14, 11.6, 11.7, 11.7], "optB88-vdW": [-0.54, 0.26, 10.3, 10.6, 10.8], "RPBE": [-0.38, 0.39, 8.9, 9.4, 9.8], "bonds_at_the_saddle": "C–H 1.47 Å", "log10_prefactor": 12.9}, {"step": "Al(CH3CH(CH2)CH3)* + H* → Al* + CH3CH(CH3)CH3*", "times": "3/2", "rev-vdW-DF2": [0.73, 1.88, -7.1, -3.6, -1.1], "r²SCAN+rVV10": [0.87, 1.97, -8.1, -4.4, -1.8], "optB88-vdW": [0.68, 1.92, -7.5, -4.0, -1.5], "RPBE": [0.95, 2.03, -8.7, -4.9, -2.3], "bonds_at_the_saddle": "Al–C 2.21 Å, C–H 1.43 Å", "log10_prefactor": 12.9}, {"step": "CH3CH(CH3)CH3* → CH3CH(CH3)CH3(g)", "times": "3/2", "rev-vdW-DF2": [0.47, 0.47, 10.8, 11.6, 12.1], "r²SCAN+rVV10": [0.54, 0.54, 10.1, 11.0, 11.6], "optB88-vdW": [0.54, 0.54, 10.1, 11.0, 11.5], "RPBE": [-0.26, 0.0, 13.0, 13.1, 13.1], "log10_prefactor": 15.7}, {"step": "CH3C(CH2)CH3* → CH3C(CH2)CH3(g)", "times": "3", "rev-vdW-DF2": [1.22, 1.22, 5.2, 7.4, 8.9], "r²SCAN+rVV10": [1.47, 1.47, 2.5, 5.2, 7.1], "optB88-vdW": [1.1, 1.1, 6.4, 8.4, 9.8], "RPBE": [0.08, 0.08, 13.0, 13.1, 13.1], "log10_prefactor": 18.1}, {"step": "Co(s) + Al* → CoAl(s)", "times": "3/2", "reaction_energy_eV": {"rev-vdW-DF2": -0.65, "r²SCAN+rVV10": -0.53, "optB88-vdW": -0.62, "RPBE": -0.77}}]}]}, "competing_reactions": {"fastest_steps_of_each_reactant_and_ligand": {"CoCp2*": [{"step": "CoCp2* → Co(cyclo[CCHCHCHCH])(Cp)* + H*", "values": "as above"}, {"step": "CoCp2* → CoCp2(g)", "rev-vdW-DF2": [1.34, 1.34, 4.3, 6.8, 8.5], "r²SCAN+rVV10": [1.46, 1.46, 3.1, 5.8, 7.6], "optB88-vdW": [1.2, 1.2, 5.8, 8.0, 9.6], "RPBE": [-0.12, 0.0, 13.0, 13.1, 13.1], "log10_prefactor": 18.6}, {"step": "CoCp2* → Co(Cp)* + (Cp)*", "note": "Its top is the highest of several saddles.", "rev-vdW-DF2": [-1.5, 0.89, 2.9, 4.6, 5.7], "r²SCAN+rVV10": [-1.45, 0.97, 2.1, 3.9, 5.2], "optB88-vdW": [-1.52, 0.9, 2.9, 4.5, 5.7], "RPBE": [-1.29, 0.89, 3.0, 4.6, 5.8], "bonds_at_the_saddle": "Co–C 2.02 Å", "log10_prefactor": 12.4}], "Al(CH3CH(CH2)CH3)3*": [{"step": "Al(CH3CH(CH2)CH3)3* → Al(CH3CH(CH2)CH3)2* + CH3CH(CH2)CH3*", "values": "as above"}, {"step": "Al(CH3CH(CH2)CH3)3* → Al(CH3CH(CH2)CH3)3(g)", "rev-vdW-DF2": [1.84, 1.84, -0.7, 2.8, 5.2], "r²SCAN+rVV10": [2.13, 2.13, -3.8, 0.2, 3.0], "optB88-vdW": [1.87, 1.87, -1.0, 2.5, 5.0], "RPBE": [-0.48, 0.0, 13.0, 13.1, 13.1], "log10_prefactor": 18.9}], "(Cp)*": [{"step": "(Cp)* → cyclo[CCHCHCHCH]* + H*", "rev-vdW-DF2": [0.2, 0.78, 6.6, 7.9, 8.8], "r²SCAN+rVV10": [0.3, 0.87, 5.7, 7.1, 8.1], "optB88-vdW": [0.15, 0.74, 7.0, 8.2, 9.1], "RPBE": [0.2, 0.66, 7.9, 8.9, 9.7], "bonds_at_the_saddle": "C–H 1.69 Å", "log10_prefactor": 14.7}], "CH3CH(CH2)CH3*": [{"step": "CH3CH(CH2)CH3* → CH3C(CH2)CH3* + H*", "values": "as above"}, {"step": "CH3CH(CH2)CH3* → CH3CH(CH)CH3* + H*", "rev-vdW-DF2": [-0.47, 0.25, 11.0, 11.3, 11.6], "r²SCAN+rVV10": [-0.59, 0.3, 10.5, 11.0, 11.3], "optB88-vdW": [-0.38, 0.29, 10.6, 11.0, 11.4], "RPBE": [-0.39, 0.28, 10.7, 11.1, 11.4], "bonds_at_the_saddle": "C–H 1.65 Å", "log10_prefactor": 13.6}]}, "the_precursor_alone": {"about": "One dose and purge of the precursor on the clean face at 400 °C, in rev-vdW-DF2's simulation.", "gases_given_off_less_taken_up_per_nm2": {"H2(g)": 6.6, "CoCp2(g)": -2.2}, "left_on_each_nm2": {"CCHCHCC*": 4.3, "Co*": 0.29, "CCC*": 0.073}, "one_of_its_routes": "CoCp2(g) → Co(s) + 2 CCHCHCC* + 3 H2(g)", "steps": [{"step": "CoCp2(g) → CoCp2*", "values": "as above"}, {"step": "CoCp2* → Co(cyclo[CCHCHCHCH])(Cp)* + H*", "values": "as above"}, {"step": "Co(cyclo[CCHCHCHCH])(Cp)* → Co(Cp)* + cyclo[CCHCHCHCH]*", "values": "as above"}, {"step": "Co(Cp)* → Co(cyclo[CCHCHCHCH])* + H*", "rev-vdW-DF2": [0.32, 1.04, 2.7, 4.3, 5.5], "r²SCAN+rVV10": [0.18, 1.01, 3.0, 4.6, 5.7], "optB88-vdW": [0.46, 1.2, 0.9, 2.9, 4.3], "RPBE": [0.63, 1.37, -0.8, 1.5, 3.0], "bonds_at_the_saddle": "C–H 1.55 Å", "log10_prefactor": 13.5}, {"step": "Co(cyclo[CCHCHCHCH])* → Co* + cyclo[CCHCHCHCH]*", "rev-vdW-DF2": [0.59, 0.78, 5.4, 6.8, 7.7], "r²SCAN+rVV10": [1.8, 3.8, 5.2], "optB88-vdW": [0.52, 0.71, 6.2, 7.4, 8.3], "RPBE": [0.69, 0.83, 4.8, 6.3, 7.4], "bonds_at_the_saddle": "Co–C 2.81 Å", "log10_prefactor": 13.6}, {"step": "cyclo[CCHCHCHCH]* → cyclo[CCCHCHCH]* + H*", "times": "2", "rev-vdW-DF2": [-0.44, 0.43, 9.9, 10.5, 10.9], "r²SCAN+rVV10": [-0.65, 0.28, 11.4, 11.8, 12.0], "optB88-vdW": [-0.42, 0.46, 9.5, 10.2, 10.7], "RPBE": [-0.54, 0.31, 11.1, 11.5, 11.8], "bonds_at_the_saddle": "C–H 1.50 Å", "log10_prefactor": 14.3}, {"step": "cyclo[CCCHCHCH]* → CCHCHCHC*", "times": "2", "rev-vdW-DF2": [-1.17, 0.49, 8.0, 8.8, 9.5], "r²SCAN+rVV10": [-1.2, 0.56, 7.2, 8.2, 8.9], "optB88-vdW": [0.48, 8.1, 8.9, 9.5], "RPBE": [-1.21, 0.55, 7.4, 8.3, 9.0], "bonds_at_the_saddle": "C–C 2.10 Å", "log10_prefactor": 13.2}, {"step": "CCHCHCHC* → CCHCHCC* + H*", "times": "2", "rev-vdW-DF2": [0.36, 1.83, -4.7, -1.6, 0.6], "r²SCAN+rVV10": [0.25, 1.78, -4.2, -1.1, 1.0], "optB88-vdW": [0.44, 1.93, -5.7, -2.4, -0.1], "RPBE": [0.56, 2.08, -7.3, -3.7, -1.2], "bonds_at_the_saddle": "C–H 1.55 Å", "log10_prefactor": 14.5}, {"step": "2 H* → H2*, with no saddle by assumption", "times": "3", "note": "Many starts of H2* fell apart as they relaxed on the learned potential PET-MAD, so the simulation lets it split and rejoin with no saddle, beside any path that has one. DFT didn't test that.", "reaction_energy_eV": {"rev-vdW-DF2": 1.43, "r²SCAN+rVV10": 1.67, "optB88-vdW": 1.3, "RPBE": 1.2}}, {"step": "H2* → H2(g)", "times": "3", "rev-vdW-DF2": [0.04, 0.04, 11.6, 11.5, 11.4], "r²SCAN+rVV10": [0.04, 0.04, 11.7, 11.6, 11.5], "optB88-vdW": [0.05, 0.05, 11.5, 11.4, 11.3], "RPBE": [0.0, 0.0, 12.1, 11.9, 11.8], "log10_prefactor": 11.9}, {"step": "Co* → Co(s)", "values": "as above"}]}, "by_thermodynamics": {"about": "Each reactant's most favourable overall reaction by itself or with the film, whatever its rate, among the calculated solids and this network's gases, by rev-vdW-DF2's free energy at 300 °C.", "CoCp2": {"reaction": "CoCp2(g) → Co(s) + 15/2 C(s) + 5/2 CH4(g)", "electronic energy, and free energy at 200, 300 and 400 °C with each gas at 1 bar, in eV": {"rev-vdW-DF2": [-4.98, -5.65, -5.78, -5.89], "r²SCAN+rVV10": [-5.1, -5.76, -5.89, -6.0], "optB88-vdW": [-5.12, -5.78, -5.91, -6.03], "RPBE": [-3.95, -4.61, -4.74, -4.86]}, "agreement": "The functionals agree on the sign at 300 °C, where they differ by up to 1.17 eV, or 21% of its mean size."}, "Al(CH3CH(CH2)CH3)3": {"reaction": "Al(CH3CH(CH2)CH3)3(g) → 1/4 Al4C3(s) + 9/2 C(s) + 27/4 CH4(g)", "electronic energy, and free energy at 200, 300 and 400 °C with each gas at 1 bar, in eV": {"rev-vdW-DF2": [-2.94, -6.81, -7.52, -8.21], "r²SCAN+rVV10": [-3.08, -6.95, -7.65, -8.34], "optB88-vdW": [-2.96, -6.83, -7.54, -8.23], "RPBE": [-3.07, -6.94, -7.64, -8.34]}, "agreement": "The functionals agree on the sign at 300 °C, where they differ by up to 0.13 eV, or 2% of its mean size."}}, "decomposition_in_the_gas": {"method": "Single points in Gaussian bases in our DFT code, on PBE0-D3(BJ) structures, for the single steps that a search with the learned potential OrbMol-v2 found likeliest. Saddles have transition-state theory's rates, and bonds that break without one a ceiling, from rejoining at every collision. The rates are for 10 Pa of the vapour in 100 Pa of N2, and are forward ones alone, so less is lost where the products rejoin. Surfaces, chains and routes of several steps aren't counted, and can be far faster. Against 5 measured rates of silanes' and aluminium alkyls' eliminations at high pressure, the rates were off by a mean factor of 18.1 in ωB97M-V, 19.8 in PBE0-D3(BJ) and 86.0 in r²SCAN-D4. As free-energy barriers, in ωB97M-V, 8 differences between them of over 0.2 eV (0.68 on average) were 29% off, and 100% had the right sign. So ωB97M-V missed our pass mark (tenfold, with differences under 50% off and 85% right in sign). No transition metal's rate was checked, nor the slowing at low pressure. These rates aren't in the simulation.", "CoCp2": {"fastest_at_400_°C": "CoCp2 → CoCp + Cp", "doubts": ["Some of these results are doubtful; see the notes after them."], "log10 of a ceiling on the calculated channels' forward rate per second at 200, 300 and 400 °C": {"ωB97M-V": [-18.3, -11.6, -6.9], "PBE0-D3(BJ)": [-18.1, -11.4, -6.7], "r²SCAN-D4": [-22.8, -15.3, -10.0], "ωB97M(2)": [-30.3, -21.5, -15.3], "CCSD(T)": [-26.1, -18.1, -12.4]}, "notes_on_the_results": {"doubts": ["ωB97M-V's energy of CoCp2 → CoCp + Cp is 71 kJ/mol below CCSD(T)'s 435 (both electronic), so the main value is unsure.", "The energy of CoCp2 → CoCp + Cp by ωB97M(2) lies 68 kJ/mol outside the other functionals' 361 to 404 (all electronic). Either side may be wrong."]}}, "Al(CH3CH(CH2)CH3)3": {"fastest_at_400_°C": "Al(CH3CH(CH2)CH3)3 → AlH(CH3CH(CH2)CH3)2 + CH3C(CH2)CH3", "doubts": ["Some of these results are doubtful; see the notes after them."], "log10 of the calculated channels' forward rate per second at 200, 300 and 400 °C": {"ωB97M-V": [1.4, 3.6, 5.1], "PBE0-D3(BJ)": [2.2, 4.3, 5.7], "r²SCAN-D4": [3.6, 5.4, 6.4], "ωB97M(2)": [1.1, 3.3, 4.9], "CCSD(T)": [1.1, 3.3, 4.9]}, "notes_on_the_results": {"doubts": ["This molecule is one of the check's. At 140 °C and high pressure, ωB97M-V's rate for single molecules is 280 times too fast."]}}}}, "simulated_growth": {"about": "Simulated every 25 °C. Growth is the metal's atoms a nm² in the last cycle, and counts from 0.15. It's unlimited, as in chemical vapour deposition, if it's over 30 or if a dose of the precursor by itself still deposits over a quarter as much after 200 to 1,900 s of it, on the shared steps, which lack any traps or routes that this cycle's add. That deposit may then still be changing, by tenfold or more. What one reactant deposits otherwise is named at about that share, and etching is a net loss of the metal. Such rates assume an endless supply of gas. Self-limited growth needn't be saturated, since the cycle may clear the residues that stop a reactant by itself. A window is where growth is self-limited, the metal's share of the deposit is within 9 at.% of the film's, the precursor doesn't go on depositing with its residues, and no foreign solid is named. One is named only if it's favoured at the end of every dose (in unlimited growth, of the precursor's), among the elements and the incomplete set of compounds, nearly all binary, that were calculated. The face also has to hold over one atom a nm² of each of its foreign elements, even if only in whole ligands, so a solid may be favoured within a window too. Of several, the one that gains most for each of its atoms is named, though another may be more stable. All four functionals put every checked deposition from a halide, a carbonyl or RuO4 too far uphill, by about half of its enthalpy's mean size, so a lack of growth, or etching, may be false even where they agree.", "doubt": "The precursor's carbon has no sink in the model's main runs, so any that stays shuts the face, and limits the growth by assumption. A lack of deposition by the precursor alone, or a window's upper end, is therefore no sign that it's stable. In the other limit, if its carbon can also become graphite with no barrier, which may be too easy, the precursor alone first goes on depositing at 325 °C in rev-vdW-DF2. Only bare C atoms and chains become graphite, so any other fragments can jam the face, and delay that by over 100 K.", "rev-vdW-DF2": {"outcomes": {"50 to 650 °C": "no growth of CoAl, with solid C favoured"}, "°C": [100, 150, 200, 250, 300, 350, 400], "Co in a cycle": [0, 0, 0, 0, 0, 0, 0], "Al in a cycle": [0, 0, 0, 0, 0, 0, 0], "Co from the precursor alone, with no sink for its carbon": [0.016, 0, 0, 0, 0, 0, 0], "Co from the precursor alone, if its residues can form solids, and its carbon graphite, with no barrier": [0.016, 0, 0, 0, 0.027, 1.4, 2.4], "C left in broken ligands by its first dose": [10, 20, 22, 22, 22, 22, 22], "at_400_°C_where_the_cycles_give_no_growth": {"left_on_each_nm2": {"CCHCHCC*": 4.3, "Al(CH3CH(CH2)CH3)2*": 0.38, "Co*": 0.28, "CCC*": 0.092}}}, "r²SCAN+rVV10": {"outcomes": {"50 to 650 °C": "no growth of CoAl, with solid C favoured"}, "°C": [100, 150, 200, 250, 300, 350, 400], "Co in a cycle": [0, 0, 0, 0, 0, 0, 0], "Al in a cycle": [0, 0, 0, 0, 0, 0, 0], "Co from the precursor alone, with no sink for its carbon": [0, 0, 0, 0, 0, 0], "Co from the precursor alone, if its residues can form solids, and its carbon graphite, with no barrier": [0, 0, 0.61, 2.8, 26], "C left in broken ligands by its first dose": [9.6, 20, 22, 22, 22, 22], "at_400_°C_where_the_cycles_give_no_growth": {"left_on_each_nm2": {"CCHCHCC*": 4.0, "Al(CH3CH(CH2)CH3)2*": 1.4, "CCC*": 0.33, "CCHCC*": 0.15}}}, "optB88-vdW": {"outcomes": {"50 to 650 °C": "no growth of CoAl, with solid C favoured"}, "°C": [100, 150, 200, 250, 300, 350, 400], "Co in a cycle": [0, 0, 0, 0, 0, 0, 0], "Al in a cycle": [0, 0, 0, 0, 0, 0, 0], "Co from the precursor alone, with no sink for its carbon": [0.011, 0, 0, 0, 0, 0, 0], "Co from the precursor alone, if its residues can form solids, and its carbon graphite, with no barrier": [0.011, 0, 0, 0, 0, 0.26, 2.2], "C left in broken ligands by its first dose": [9.6, 19, 22, 22, 22, 22, 22], "at_400_°C_where_the_cycles_give_no_growth": {"left_on_each_nm2": {"CCHCHCC*": 4.4, "Al(CH3CH(CH2)CH3)2*": 0.88, "Co*": 0.34, "CCC*": 0.052}}}, "RPBE": {"outcomes": {"50 to 650 °C": "no growth of CoAl, with solid C favoured"}, "°C": [100, 150, 200, 250, 300, 350, 400], "Co in a cycle": [0, 0, 0, 0, 0, 0, 0], "Al in a cycle": [0, 0, 0, 0, 0, 0, 0], "Co from the precursor alone, with no sink for its carbon": [0, 0, 0, 0, 0, 0, 0], "Co from the precursor alone, if its residues can form solids, and its carbon graphite, with no barrier": [0, 0, 0, 0, 0, 0, 0.017], "still_changing_in_the_last_cycle": "475 °C", "C left in broken ligands by its first dose": [0.013, 0.024, 0.058, 0.11, 0.15, 0.2, 0.27], "at_400_°C_where_the_cycles_give_no_growth": {"left_on_each_nm2": {"CCC*": 3.8, "Co*": 1.0, "C*": 0.57, "C2*": 0.23}, "most_limiting_step": "The face is still slowly filling with C, of which the doses remove less than they bring."}}, "rev-vdW-DF2, if every adsorbate crowds every other": {"50 to 650 °C": "no growth of CoAl, with solid C favoured"}}, "one_simulated_cycle": {"about": "Cycle 100 of rev-vdW-DF2's simulation at 400 °C, on each nm². Only the largest amounts are given.", "doses": [{"dose": "CoCp2", "gases_given_off_less_taken_up": {}, "left_after_its_purge": {"CCHCHCC*": 4.3, "Al(CH3CH(CH2)CH3)2*": 0.38, "Co*": 0.28, "CCC*": 0.092}, "change_in_solids": {}}, {"dose": "Al(CH3CH(CH2)CH3)3", "gases_given_off_less_taken_up": {}, "left_after_its_purge": {"CCHCHCC*": 4.3, "Al(CH3CH(CH2)CH3)2*": 0.38, "Co*": 0.28, "CCC*": 0.092}, "change_in_solids": {}}]}, "simulated_window_up_to_400_°C": {"rev-vdW-DF2": "none", "r²SCAN+rVV10": "none", "optB88-vdW": "none", "RPBE": "none", "agreement": "No functional has one.", "rev-vdW-DF2, if every adsorbate crowds every other": "none"}}